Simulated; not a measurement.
{"material": "amorphous Al₀.₆Er₀.₄O₁.₅ on Si", "family": "amorphous insulators on silicon, germanium and other cubic channels", "design": {"channel": "Si", "host": "Al", "guest": "Er", "share": 0.4, "nitrogen": 0}, "what": "one cell of amorphous Al₀.₆Er₀.₄O₁.₅", "formula": "Al26Er18O66", "method": "Quenched from the melt with the learned potential PET-MAD, which also gave the vibrations, and relaxed with its cell in r²SCAN (our DFT code). The gap with vibrations is from one snapshot, so its difference from the gap at rest is noisy. A gap is at Γ. It passes over one filled level for every 20 anions, and up to as many empty ones that are spread over fewer than ten atoms. The optical permittivity is from r²SCAN in VASP.", "check_against_measurements": {"summary": "This method failed its check, against internal photoemission from one group on 12 channels and photoemission from seven groups on silicon. Between channels, a change in the insulator's conduction edge over the channel's valence edge was 0.68 eV off (root mean square), where 0.5 was allowed and predicting no change gives 0.70. A change of insulator was 0.69 eV off for electrons, against 0.64, and 0.87 for holes, against 0.92. Without silica, both were about twice as far off as predicting no change. Against internal photoemission, the conduction edges of insulators other than silica lay 0.5 eV too low on silicon, on average, and 0.5 eV too high on germanium. Barriers for holes were 0.7 eV too high on average, and Al₂O₃'s and HfO₂'s on silicon 0.9 to 2.3 eV too high. Nine of the alloy channels weren't compared, SiGe among them. The channel's gap, which the barrier for electrons subtracts, is unchecked, as are the density, the permittivity and the bonds.", "properties": {}}, "known_limit": "Where our DFT code holds a lanthanide's 4f shell in the core, it uses pslibrary's PAW files with an added f projector. That projector was set by agreement with VASP, so a repeat in VASP isn't wholly independent.", "caveats": ["The learned potential treated Er as Y. DFT has Er with its 4f shell in the core, so the edges leave out any 4f levels.", "By our own rule, a cell is partly crystallised if its cations' strongest Bragg peak is over half a perfect crystal's. Glassy ones have 0.15 to 0.4 of it, and some lie between.", "The hybrid's gaps of these glasses can miss those of real films by about 2 eV either way. Silica's is 9.9 eV against a measured 8.9 (Afanas'ev and Stesmans, 2000)."], "quench_ps": 14.1, "partly_crystallised": false, "density_g_cm3": 5.489, "optical_permittivity_zz": 3.046, "gap_ev": {"r2scan": 4.206, "hse06": 5.255, "dielectric_dependent_pbe0": 6.728, "dielectric_dependent_pbe0_with_vibrations": 6.448}, "cations": {"Al": {"anions_around": 4.269, "median_bond_angstrom": 1.78}, "Er": {"anions_around": 6.444, "median_bond_angstrom": 2.282}}, "largest_force_left_ev_angstrom": 0.028, "structure_from_learned_potential": {"lattice_angstrom": [[11.421, 0.0, 0.0], [0.0, 11.421, 0.0], [0.0, 0.0, 11.421]], "sites_fractional": [["Er", 0.261, 0.9884, 0.7956], ["O", 0.0294, 0.7043, 0.0882], ["O", 0.886, 0.8308, 0.2287], ["Al", 0.7628, 0.2247, 0.2484], ["Al", 0.6804, 0.5767, 0.5176], ["Er", 0.5021, 0.917, 0.0547], ["O", 0.2383, 0.7584, 0.222], ["Al", 0.4241, 0.9693, 0.3289], ["Al", 0.3599, 0.4573, 0.9389], ["O", 0.0328, 0.5064, 0.1998], ["Al", 0.5394, 0.1607, 0.1761], ["O", 0.9677, 0.917, 0.9893], ["Er", 0.7311, 0.2581, 0.7036], ["Al", 0.0222, 0.531, 0.3574], ["Al", 0.2651, 0.9376, 0.5494], ["Al", 0.2684, 0.4054, 0.3986], ["O", 0.3873, 0.3582, 0.5075], ["Er", 0.7424, 0.9486, 0.1993], ["Al", 0.492, 0.1251, 0.8814], ["O", 0.5698, 0.2179, 0.5924], ["O", 0.2436, 0.2433, 0.4025], ["O", 0.0385, 0.7198, 0.8043], ["O", 0.3716, 0.1696, 0.7882], ["Al", 0.5149, 0.8976, 0.7187], ["O", 0.0695, 0.6758, 0.3868], ["O", 0.4393, 0.267, 0.2224], ["Al", 0.0993, 0.2574, 0.4511], ["O", 0.392, 0.9485, 0.6399], ["O", 0.0246, 0.4561, 0.7612], ["O", 0.5048, 0.7505, 0.7536], ["O", 0.7559, 0.4463, 0.7431], ["O", 0.7835, 0.5834, 0.1715], ["O", 0.6344, 0.1846, 0.8641], ["Er", 0.618, 0.5887, 0.7662], ["Er", 0.3698, 0.4992, 0.6361], ["Er", 0.5643, 0.3381, 0.4347], ["O", 0.4544, 0.8195, 0.3673], ["O", 0.4556, 0.7399, 0.0011], ["O", 0.4523, 0.4927, 0.0604], ["O", 0.5458, 0.0145, 0.2304], ["Al", 0.9947, 0.8484, 0.1234], ["O", 0.026, 0.1302, 0.4031], ["O", 0.1992, 0.8058, 0.5933], ["O", 0.3301, 0.993, 0.1953], ["Er", 0.2788, 0.1776, 0.1245], ["Al", 0.0197, 0.3036, 0.7362], ["O", 0.5848, 0.4651, 0.2578], ["O", 0.6711, 0.2158, 0.121], ["Er", 0.1964, 0.5977, 0.1329], ["O", 0.8638, 0.2004, 0.9967], ["Al", 0.2161, 0.9062, 0.2473], ["O", 0.4645, 0.121, 0.0364], ["O", 0.2016, 0.0601, 0.613], ["Al", 0.7529, 0.4965, 0.3033], ["O", 0.08, 0.1965, 0.1525], ["O", 0.4342, 0.5544, 0.8356], ["Er", 0.3665, 0.1762, 0.5687], ["O", 0.2551, 0.9251, 0.3966], ["O", 0.8284, 0.8139, 0.7991], ["O", 0.6525, 0.1922, 0.3458], ["O", 0.4497, 0.0672, 0.4421], ["O", 0.7158, 0.4407, 0.4533], ["O", 0.8599, 0.1045, 0.2318], ["Al", 0.4482, 0.4209, 0.1956], ["O", 0.101, 0.409, 0.4074], ["O", 0.8302, 0.36, 0.2437], ["O", 0.3062, 0.4609, 0.2527], ["O", 0.0785, 0.9588, 0.2051], ["O", 0.219, 0.5939, 0.7094], ["Al", 0.1654, 0.4935, 0.8112], ["Al", 0.1713, 0.7348, 0.7284], ["Al", 0.4018, 0.7114, 0.8621], ["Er", 0.8738, 0.7572, 0.4063], ["O", 0.8772, 0.5638, 0.3821], ["O", 0.8871, 0.88, 0.56], ["Al", 0.9674, 0.8519, 0.8447], ["Er", 0.0129, 0.1045, 0.9222], ["O", 0.2738, 0.7963, 0.8308], ["Al", 0.7764, 0.8281, 0.6572], ["O", 0.6136, 0.7915, 0.178], ["Al", 0.259, 0.2492, 0.8679], ["O", 0.2202, 0.5349, 0.9529], ["O", 0.9139, 0.1924, 0.7616], ["O", 0.9323, 0.4988, 0.9919], ["Al", 0.5989, 0.7833, 0.3351], ["Er", 0.6097, 0.6198, 0.082], ["O", 0.2184, 0.0996, 0.9485], ["Al", 0.0123, 0.0979, 0.2547], ["O", 0.0482, 0.9714, 0.78], ["O", 0.0637, 0.2572, 0.599], ["Er", 0.2506, 0.7154, 0.4185], ["O", 0.7108, 0.6161, 0.9252], ["O", 0.4785, 0.9714, 0.855], ["O", 0.7013, 0.8927, 0.3818], ["O", 0.2873, 0.5464, 0.4715], ["Er", 0.9538, 0.34, 0.0968], ["O", 0.7474, 0.675, 0.6205], ["O", 0.3185, 0.3149, 0.9948], ["O", 0.1053, 0.2669, 0.8604], ["Al", 0.7196, 0.1456, 0.9901], ["Er", 0.9716, 0.0663, 0.6003], ["Al", 0.9252, 0.5926, 0.1146], ["O", 0.7997, 0.1354, 0.5679], ["O", 0.2835, 0.3883, 0.7868], ["O", 0.5506, 0.5334, 0.5892], ["Er", 0.6496, 0.0529, 0.4938], ["O", 0.6737, 0.6609, 0.3882], ["O", 0.6485, 0.9194, 0.6476], ["O", 0.6839, 0.9984, 0.0234], ["Er", 0.8816, 0.5767, 0.8247]]}, "structure_after_r2scan": {"lattice_angstrom": [[11.381, 0.083, -0.026], [0.083, 11.314, 0.021], [-0.026, 0.021, 11.203]], "sites_fractional": [["Er", 0.2628, 0.9917, 0.7937], ["O", 0.0267, 0.7026, 0.0846], ["O", 0.8862, 0.8283, 0.2314], ["Al", 0.7642, 0.2247, 0.2469], ["Al", 0.6876, 0.5689, 0.524], ["Er", 0.5064, 0.9191, 0.0554], ["O", 0.2376, 0.7547, 0.2197], ["Al", 0.4241, 0.9665, 0.329], ["Al", 0.3568, 0.4589, 0.9384], ["O", 0.0304, 0.5041, 0.1997], ["Al", 0.5431, 0.1626, 0.1844], ["O", 0.9684, 0.9211, 0.9906], ["Er", 0.7307, 0.2564, 0.7], ["Al", 0.0218, 0.5299, 0.3601], ["Al", 0.2671, 0.9422, 0.546], ["Al", 0.2685, 0.4048, 0.3979], ["O", 0.3871, 0.358, 0.5086], ["Er", 0.7426, 0.946, 0.2011], ["Al", 0.4922, 0.127, 0.8816], ["O", 0.5697, 0.2164, 0.5919], ["O", 0.2456, 0.2403, 0.4034], ["O", 0.039, 0.7196, 0.8035], ["O", 0.3704, 0.1718, 0.7872], ["Al", 0.5159, 0.8972, 0.7185], ["O", 0.0679, 0.676, 0.3864], ["O", 0.437, 0.268, 0.2261], ["Al", 0.1012, 0.2546, 0.4533], ["O", 0.3929, 0.9508, 0.6396], ["O", 0.02, 0.4623, 0.755], ["O", 0.5056, 0.748, 0.7495], ["O", 0.7554, 0.4444, 0.7407], ["O", 0.7818, 0.5841, 0.1727], ["O", 0.6354, 0.184, 0.8601], ["Er", 0.6142, 0.5825, 0.7682], ["Er", 0.3699, 0.5005, 0.6342], ["Er", 0.5636, 0.3409, 0.4359], ["O", 0.456, 0.8163, 0.3691], ["O", 0.4621, 0.7417, 0.0005], ["O", 0.456, 0.4925, 0.0572], ["O", 0.5485, 0.0122, 0.2327], ["Al", 0.9943, 0.8474, 0.125], ["O", 0.0276, 0.1268, 0.4062], ["O", 0.1984, 0.8113, 0.5894], ["O", 0.3339, 0.9899, 0.187], ["Er", 0.2823, 0.1778, 0.1248], ["Al", 0.0129, 0.3077, 0.7385], ["O", 0.5833, 0.4641, 0.2615], ["O", 0.6704, 0.2181, 0.1187], ["Er", 0.1901, 0.5951, 0.1336], ["O", 0.8657, 0.199, 0.999], ["Al", 0.2197, 0.9047, 0.24], ["O", 0.4653, 0.1237, 0.0386], ["O", 0.204, 0.0654, 0.6132], ["Al", 0.7542, 0.4951, 0.3059], ["O", 0.0816, 0.1959, 0.1523], ["O", 0.4318, 0.5539, 0.8328], ["Er", 0.3689, 0.1771, 0.5695], ["O", 0.2591, 0.9272, 0.3911], ["O", 0.8287, 0.8143, 0.8051], ["O", 0.6478, 0.1931, 0.3412], ["O", 0.4503, 0.0677, 0.4416], ["O", 0.7201, 0.4314, 0.4567], ["O", 0.8591, 0.0999, 0.2344], ["Al", 0.447, 0.4219, 0.195], ["O", 0.1034, 0.4083, 0.411], ["O", 0.8338, 0.3588, 0.2415], ["O", 0.3028, 0.4621, 0.2487], ["O", 0.0791, 0.957, 0.2053], ["O", 0.2187, 0.5975, 0.7034], ["Al", 0.1604, 0.4995, 0.8073], ["Al", 0.1709, 0.7395, 0.7266], ["Al", 0.4029, 0.713, 0.8616], ["Er", 0.8724, 0.7556, 0.4091], ["O", 0.8772, 0.5612, 0.39], ["O", 0.8886, 0.8775, 0.5628], ["Al", 0.9689, 0.8536, 0.8457], ["Er", 0.0152, 0.1053, 0.9235], ["O", 0.2743, 0.7999, 0.8304], ["Al", 0.7767, 0.8278, 0.6606], ["O", 0.6173, 0.7908, 0.1781], ["Al", 0.254, 0.2516, 0.8681], ["O", 0.218, 0.5399, 0.952], ["O", 0.9114, 0.1912, 0.7622], ["O", 0.9294, 0.4982, 0.987], ["Al", 0.6009, 0.78, 0.3377], ["Er", 0.6092, 0.6205, 0.0821], ["O", 0.2178, 0.102, 0.9473], ["Al", 0.0128, 0.0965, 0.2548], ["O", 0.0504, 0.9731, 0.7791], ["O", 0.0591, 0.2571, 0.6014], ["Er", 0.2454, 0.7174, 0.4184], ["O", 0.7095, 0.6158, 0.9249], ["O", 0.4785, 0.9715, 0.8566], ["O", 0.703, 0.89, 0.3853], ["O", 0.2894, 0.5488, 0.4684], ["Er", 0.9561, 0.3398, 0.0926], ["O", 0.7489, 0.6709, 0.6305], ["O", 0.3148, 0.3172, 0.9971], ["O", 0.0985, 0.2739, 0.8676], ["Al", 0.7215, 0.1448, 0.9892], ["Er", 0.9704, 0.0682, 0.6012], ["Al", 0.9219, 0.5918, 0.1116], ["O", 0.7986, 0.1341, 0.5639], ["O", 0.2784, 0.3902, 0.7837], ["O", 0.5523, 0.5262, 0.5888], ["Er", 0.648, 0.0528, 0.4927], ["O", 0.677, 0.6563, 0.3929], ["O", 0.6491, 0.9217, 0.6474], ["O", 0.6849, 0.9969, 0.0236], ["Er", 0.8764, 0.5815, 0.8192]]}, "run_times": ["r²SCAN and HSE06 on the channel's crystal in our DFT code (8 atoms): 26 s on 16 vCPUs (Intel Xeon).", "melt, quench and vibrations of the glass with PET-MAD, 6 runs (110 atoms): 2,093 to 2,158 s each on 4 vCPUs (AMD EPYC).", "r²SCAN relaxation of the glass in our DFT code, 6 runs (110 atoms): 193 to 524 s each on 16 vCPUs (AMD EPYC, Intel Xeon).", "levels of the glass in our DFT code, once with HSE06 and twice with dielectric-dependent PBE0, 6 runs (110 atoms): 209 to 415 s each on 16 vCPUs (AMD EPYC, Intel Xeon).", "melt and quench of the insulator on the channel with PET-MAD, 10 runs (229 atoms): 560 to 1,399 s each on 16 vCPUs (AMD EPYC, Intel Xeon).", "r²SCAN relaxation of the stack in our DFT code, 10 runs (229 atoms): 101 to 388 s each on 16 vCPUs (AMD EPYC, Intel Xeon)."]}